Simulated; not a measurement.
{"series": "Ti adatoms on Si(111), with different endings", "what_changes": "the surface's ending", "about": "These values are gathered from the members' own records, and the series may have further members that aren't given here. A pair of members is compared in the methods that have both. The methods disagree on it if two put it in opposite orders, each by more than any stated margin, and it's otherwise too close to tell if one is within that margin. Signs are counted likewise. A percentage is null where the mean size is within the margin. Agreement between methods doesn't show that they're right.", "quantities": [{"quantity": "adsorption energy, in eV", "methods_and_checks": ["Plane-wave PAW in the DFT code. Sites and paths were searched on a learned potential that was corrected to each member's first method, and were converged in every semilocal one, while any hybrid's values are single points. An adsorption energy is from the clean slab and the free atom, and is negative where the atom binds. Against 26 measured adsorption energies of metal atoms, nearly all on metals, r²SCAN+rVV10's median error is 26% (0.53 eV; always guessing the measured median gives 15%), and it binds too strongly in 21. That misses our mark of 10%."], "members": [{"member": "Si(111), with one CH₃ on each top Si atom", "note": "Its own record lists a doubt, and the adatom is only metastable on the surface. A rearranged structure has an adsorption energy of -2.34 eV in r²SCAN+rVV10. The search's lowest site opens no bond of the surface's caps. A separate start, with the atom inside one of the surface's bonds to H, ended with one C–H bond open, 1.01 eV higher in r²SCAN+rVV10. That is only a local minimum, and other such structures, which can be far lower, weren't sought.", "r²SCAN+rVV10": -2.186, "rev-vdW-DF2": -2.393, "PBEsol": -3.324, "HSE06+D3(BJ)": -2.14}, {"member": "Si(111), with one Cl on each top Si atom", "note": "Its own record lists a doubt, and the adatom is only metastable on the surface. A rearranged structure has an adsorption energy of -4.52 eV in r²SCAN+rVV10.", "r²SCAN+rVV10": -3.491, "rev-vdW-DF2": -3.675, "PBEsol": -4.525, "HSE06+D3(BJ)": -3.4}, {"member": "Si(111), with one F on each top Si atom", "note": "Its own record lists a doubt, and the adatom is only metastable on the surface. A rearranged structure has an adsorption energy of -3.94 eV in r²SCAN+rVV10.", "r²SCAN+rVV10": -2.709, "rev-vdW-DF2": -2.877, "PBEsol": -3.556, "HSE06+D3(BJ)": -2.746}, {"member": "Si(111), with one H on each top Si atom", "note": "Its own record lists a doubt, and the adatom is only metastable on the surface. A rearranged structure has an adsorption energy of -2.92 eV in r²SCAN+rVV10. Its lowest site has opened a bond of the surface's caps.", "r²SCAN+rVV10": -2.652, "rev-vdW-DF2": -2.969, "PBEsol": -3.688, "HSE06+D3(BJ)": -2.654}], "agreement": {"margin": 0.02, "all methods": {"on_each_member's_sign": {"agree": 4, "disagree": 0}, "on_each_pair's_order": {"agree": 5, "disagree": 1}}, "rev-vdW-DF2 against r²SCAN+rVV10": {"on_each_member's_sign": {"agree": 4, "disagree": 0}, "on_each_pair's_order": {"agree": 5, "disagree": 1}, "mean_difference": -0.219, "mean_absolute_difference_as_percent_of_the_mean_size": 7.9, "mean_absolute_difference_in_changes_between_members_as_percent_of_their_mean_size": 11.8}, "PBEsol against r²SCAN+rVV10": {"on_each_member's_sign": {"agree": 4, "disagree": 0}, "on_each_pair's_order": {"agree": 5, "disagree": 1}, "mean_difference": -1.01, "mean_absolute_difference_as_percent_of_the_mean_size": 36.7, "mean_absolute_difference_in_changes_between_members_as_percent_of_their_mean_size": 22.0}, "HSE06+D3(BJ) against r²SCAN+rVV10": {"on_each_member's_sign": {"agree": 4, "disagree": 0}, "on_each_pair's_order": {"agree": 6, "disagree": 0}, "mean_difference": 0.0245, "mean_absolute_difference_as_percent_of_the_mean_size": 1.6, "mean_absolute_difference_in_changes_between_members_as_percent_of_their_mean_size": 10.9}}}]}